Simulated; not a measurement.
{"formula": "TiFeIrZn", "space_group": "I-4m2", "property": "relaxed structure and formation energy", "method": {"name": "r²SCAN", "program": "dft", "known_error": "On magnetic metals in our tests, it missed measured formation enthalpies by 0.08 eV per atom and volumes by 2% on average. Its competing phases and elements may have used any of our builds. Put on one zero, their energies agreed within 0.13 meV per atom in nine of ten, but about one magnetic run in fifty ended in another state."}, "notes": ["A learned potential took the relaxation's first steps, and DFT finished it. No distortion of lower symmetry was looked for, except any that an order of spins or orbitals brings, so the crystal may be unstable against one.", "The values with spin–orbit coupling rest on a further run, with no atom moved and the spins started along c. All the others leave it out.", "The hull is built from a list of measured and predicted phases of these elements, in the same method. Most of those were relaxed by a learned potential and then loosely by DFT, which in a few left the potential's cell as it was.", "In our tests the cohesive energies of 22 transition metals missed by 0.4 eV per atom on average, and a compound carries its elements' errors in proportion.", "The states at the Fermi level are averaged over about 0.1 eV.", "Our list of phases has no other structure of this formula, so none was compared.", "r²SCAN puts the magnetic metals Cr, Fe and Co too low in energy beside many of their compounds, so one that has been made can seem unstable, most of all where that element is among its competing phases. In our tests, the formation energies of CoSb, Co₂P, Zr₂Co, HfCo₂, FeGe, FeSi and Cr₃Si lay about 0.1 to 0.2 eV per atom above measured ones, but those of Pt's alloys with Cr or Fe (CrPt₃, FePt, FePt₃ and Fe₃Pt) lay about as far below.", "A non-collinear magnetic order, of which none was calculated, may be lower.", "r²SCAN can give a metal moments that are too large, or that the real one lacks, and can choose the wrong order."], "caution": "Some of these results are doubtful; see the notes after them.", "values": {"formation_energy_eV_per_atom": -0.41, "energy_above_hull_meV_per_atom": 121, "cohesive_energy_eV_per_atom": 4.9, "band_gap_eV": 0.0, "states_at_fermi_level_per_eV_per_atom": 0.36, "unenhanced_sommerfeld_coefficient_mJ_per_K2_per_mol_of_atoms": 0.86, "density_g_per_cm3": 10.89, "volume_Å3_per_atom": 13.77, "magnetic_order": "antiferromagnetic", "kind_of_order_is_decided_in_this_method": true, "net_moment_μB_per_formula_unit": 0.0, "formation_energy_with_spin_orbit_eV_per_atom": -0.405, "band_gap_with_spin_orbit_eV": 0.0, "states_at_fermi_level_with_spin_orbit_per_eV_per_atom": 0.37, "dimensions_of_bonding": 3, "is_polar": false, "nearest_neighbours_Å": {"Fe–Zn": 2.62, "Ti–Fe": 2.62, "Ti–Ir": 2.62}, "neighbours": {"Ti": "4 Fe at 2.62 Å, 4 Ir at 2.62 Å and 6 Zn (2 at 2.87 and 4 at 3.10 Å)", "Fe": "4 Ti at 2.62 Å, 4 Zn at 2.62 Å and 2 Ir at 2.87 Å", "Ir": "4 Ti at 2.62 Å, 4 Zn at 2.62 Å and 2 Fe at 2.87 Å", "Zn": "4 Fe at 2.62 Å, 4 Ir at 2.62 Å and 6 Ti (2 at 2.87 and 4 at 3.10 Å)"}, "lowest_mixture_of_other_formulas": [{"formula": "TiIrZn", "space_group": "P-3m1", "share_of_atoms": 0.75, "formation_energy_eV_per_atom": -0.708, "structure_is_from": "OQMD"}, {"formula": "Fe", "share_of_atoms": 0.25}], "energy_above_that_mixture_meV_per_atom": 121}, "structure": {"cell": {"a": 4.378, "c": 5.747}, "sites": [["Ti", "2a", 0, 0, 0], ["Fe", "2c", 0, 0.5, 0.25], ["Ir", "2d", 0, 0.5, 0.75], ["Zn", "2b", 0, 0, 0.5]], "relaxed_in": "r²SCAN", "before_relaxation": {"source": "a calculated one from the Open Quantum Materials Database", "space_group": "F-43m", "cell": {"a": 6.001}, "sites": [["Ti", "4a", 0, 0, 0], ["Fe", "4c", 0.25, 0.25, 0.25], ["Ir", "4d", 0.75, 0.75, 0.75], ["Zn", "4b", 0.5, 0.5, 0.5]]}}, "notes_on_the_results": {"notes": ["The crystal's relaxation began in space group F-43m with 4 atoms in the primitive cell, and didn't keep that symmetry.", "The formation energy is relative to ω-Ti (lower in r²SCAN than its usual form), ferromagnetic bcc Fe, fcc Ir and hcp Zn.", "Against the structure on which the magnetic orders were first compared, the lowest one's relaxation strains the crystal by up to 4.8%."]}, "run_times": {"relaxation_and_ground_state": ["The learned potential PET-OMat, first guess at the structure, which DFT may not use (4 atoms): 12 s on 4 vCPUs (AMD EPYC).", "r²SCAN single point, 3 runs (spin-polarised): from 10 s (4 atoms, 6×6×6 k-mesh) to 21 s (8 atoms, 256 k-points, light settings) on 4 vCPUs (Intel Xeon), summing to 43 s.", "r²SCAN relaxation (4 atoms, 9×9×9 k-mesh, spin-polarised, 4 steps): 12 s on 4 vCPUs (Intel Xeon).", "r²SCAN relaxation, 5 runs (spin-polarised): from 11 s (8 atoms, 360 k-points, 6 steps) to 43 s (16 atoms, 200 k-points, 6 steps) on 16 vCPUs (AMD EPYC), summing to 2.0 min.", "r²SCAN single point, 7 runs: from 5 s (4 atoms, 8×8×8 k-mesh, light settings) to 34 s (8 atoms, 768 k-points, spin-polarised) on 4 vCPUs, summing to 2.2 min.", "r²SCAN single point, 3 runs (16 atoms, spin-polarised): from 20 s (128 k-points, light settings) to 26 s (392 k-points) on 16 vCPUs (AMD EPYC), summing to 67 s.", "r²SCAN single point with band energies (8 atoms, 768 k-points, bands at 207 k-points, spin-polarised): 46 s on 16 vCPUs (Intel Xeon).", "r²SCAN single point with density of states (8 atoms, 245 k-points, 1,960-point k-mesh for the density of states, spin-polarised): 13 s on 16 vCPUs (AMD EPYC).", "r²SCAN+SOC single point with density of states (8 atoms, 245 k-points, 1,960-point k-mesh for the density of states): 29 s on 16 vCPUs (AMD EPYC).", "Together these used 87 vCPU-minutes."]}}